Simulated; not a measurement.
{"formula": "PdPtS2", "space_group": "Pmna", "property": "relaxed structure and formation energy", "method": {"name": "r²SCAN", "program": "our DFT code", "known_error": "On compounds other than oxides and halides in our tests, it missed measured formation enthalpies by 0.06 eV per atom and volumes by 1.6% on average. Its competing phases and elements may have used any of our builds. Put on one zero, their energies agreed within 0.13 meV per atom in nine of ten, but about one magnetic run in fifty ended in another state."}, "notes": ["A learned potential took the relaxation's first steps, and DFT finished it. No distortion of lower symmetry was looked for, except any that an order of spins or orbitals brings, so the crystal may be unstable against one.", "The values with spin–orbit coupling rest on a further run, with no atom moved. All the others leave it out. In our tests on six compounds, our DFT code and VASP differed by 0.01 eV per atom on average in the coupling's effect on the formation energy.", "The hull is built from a list of measured and predicted phases of these elements, in the same method. Most of those were relaxed by a learned potential and then loosely by DFT, which in a few left the potential's cell as it was.", "In our tests the cohesive energies of 22 transition metals missed by 0.4 eV per atom on average, and a compound carries its elements' errors in proportion.", "The formation energy is relative to fcc Pd (ferromagnetic in r²SCAN, unlike the real metal; the moments lower that metal by about 10 meV per Pd atom), fcc Pt and orthorhombic S₈.", "Its two gaps alone don't show whether spin–orbit coupling has inverted the bands."], "caution": "Some of these results are doubtful; see the notes after them.", "values": {"formation_energy_eV_per_atom": -0.504, "energy_above_hull_meV_per_atom": 2, "cohesive_energy_eV_per_atom": 4.43, "band_gap_eV": 0.24, "gap_is_direct": true, "least_direct_gap_eV": 0.24, "density_g_per_cm3": 8.09, "volume_Å3_per_atom": 18.76, "magnetic_order": "none", "formation_energy_with_spin_orbit_eV_per_atom": -0.489, "band_gap_with_spin_orbit_eV": 0.2, "least_direct_gap_with_spin_orbit_eV": 0.2, "dimensions_of_bonding": 3, "is_polar": false, "nearest_neighbours_Å": {"Pt–S": 2.32, "Pd–S": 2.33}, "neighbours": {"Pd": "4 S at 2.33 Å [PdS₄ square, angles 82 to 98°]", "Pt": "4 S at 2.32 Å [PtS₄ square, angles 83 to 97°]", "S": "2 Pt at 2.32 Å and 2 Pd at 2.33 Å"}, "shortest_distances_of_other_pairs_Å": {"Pd–Pt": 3.49, "Pd–Pd": 3.94, "Pt–Pt": 3.94}, "lowest_mixture_of_other_formulas": [{"formula": "PdS", "space_group": "P4_2/m", "share_of_atoms": 0.5, "formation_energy_eV_per_atom": -0.467, "structure_is_from": "the Materials Project"}, {"formula": "PtS", "space_group": "P4_2/mmc", "share_of_atoms": 0.5, "formation_energy_eV_per_atom": -0.546, "structure_is_from": "the Materials Project"}], "energy_above_that_mixture_meV_per_atom": 2}, "structure": {"cell": {"a": 6.145, "b": 4.956, "c": 4.927}, "sites": [["Pd", "2a", 0, 0, 0], ["Pt", "2c", 0.5, 0.5, 0], ["S", "4g", 0.25, 0.252, 0.25]], "relaxed_in": "r²SCAN", "before_relaxation": {"source": "a calculated one, made by putting other elements into a structure from the Materials Project or the Crystallography Open Database and relaxing it with the learned potential PET-OMat", "space_group": "Pmna", "cell": {"a": 6.125, "b": 5.006, "c": 5.002}, "sites": [["Pd", "2a", 0, 0, 0], ["Pt", "2c", 0.5, 0.5, 0], ["S", "4g", 0.25, 0.2515, 0.25]]}}, "notes_on_the_results": {"notes": ["With a gap as narrow as this crystal's, r²SCAN can put the wrong valley lowest, as it does in Ge.", "Through its 4 S, Pd shares edges with 2 Pt, and corners with 4 Pd (Pd–S–Pd 115°) and 4 Pt. Through its 4 S, Pt shares edges with 2 Pd, and corners with 4 Pd and 4 Pt (Pt–S–Pt 116°).", "Another structure of this formula, one from OQMD in space group Pmmm, lies 1 meV per atom above the crystal, which counts as a tie, and has nearly the same volume.", "No moments survive from a start with parallel spins.", "The band gap is direct, at Γ.", "In r²SCAN, a gap as narrow as this crystal's is often half the real one, or less."]}, "run_times": {"relaxation_and_ground_state": ["The learned potential PET-MAD, first guess at the structure, which DFT may not use (8 atoms): 9 s on 4 vCPUs (Intel Xeon).", "Our DFT code, r²SCAN single point, 6 runs (8 atoms): from 5 s (72 k-points) to 11 s (240 k-points) on 4 vCPUs (AMD EPYC), summing to 52 s.", "Our DFT code, r²SCAN relaxation (8 atoms, 120 k-points, 6 steps): 12 s on 4 vCPUs (AMD EPYC).", "Our DFT code, r²SCAN single point with band energies, 2 runs (8 atoms, 150 k-points): 7 s (bands at 17 k-points) and 13 s (bands at 170 k-points) on 4 vCPUs (AMD EPYC).", "Our DFT code, r²SCAN+SOC single point with band energies (8 atoms, 72 k-points, bands at 14 k-points): 15 s on 4 vCPUs (AMD EPYC).", "Our DFT code, r²SCAN+SOC single point with band energies (8 atoms, 72 k-points, with a search for the band edges over many further k-points): 10 s on 16 vCPUs (AMD EPYC).", "Together these used 9.9 vCPU-minutes."]}}